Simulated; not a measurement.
{"formula": "CuSO3", "space_group": "C2/m", "property": "electric field gradients and quadrupole couplings", "method": {"name": "r²SCAN+rVV10", "program": "dft", "known_error": "In our tests on 74 crystals, none a known magnet or with a U, 83 quadrupole couplings lay typically 10% from the measured ones, but small ones can be far off, and in four salts with nearly degenerate d orbitals Fe's Mössbauer splittings were mostly 1.6 to 3 times too large."}, "notes": ["The gradients are for atoms at rest. Vzz is the tensor's principal value of largest size. A coupling is the size of eQVzz/h, for the isotope's tabulated quadrupole moment Q (Stone, IAEA, INDC(NDS)-0833, 2021). A site's number counts its element's sites in the structure's order.", "The gradients are those of the magnetic state, whose order, uneven filling of the orbitals or slight distortion can give a site a gradient or an asymmetry that the structure's symmetry forbids. Where it makes a site's atoms differ, the largest is given. An NQR line leaves out the hyperfine field of that order, which would split it.", "The remaining notes are on the crystal's structure and ground state.", "r²SCAN binds monovalent Cu in oxides too weakly against divalent Cu and the metal, by about 0.1 eV for each Cu atom in our test against measurement. So it makes Cu₂O unstable against CuO and Cu, though the real one is stable.", "Without a U, the gap in r²SCAN+rVV10 of a compound with moments on an open d shell can be several times too narrow.", "r²SCAN+rVV10 can choose the wrong magnetic order, or give one to a crystal that really has none."], "caution": "Some of these results are doubtful; see the notes after them.", "values": {"sites": {"Cu": {"Vzz_1e21_V_per_m2": -5.11, "asymmetry": 0.24, "Vzz_axis": "at 89° to its shortest bond (to O)", "isotope": "63Cu", "quadrupole_coupling_size_MHz": 27.2, "highest_NQR_line_MHz": 13.7}, "S": {"Vzz_1e21_V_per_m2": -21.3, "asymmetry": 0.15, "isotope": "33S", "quadrupole_coupling_size_MHz": 35.7, "highest_NQR_line_MHz": 17.9}, "O1": {"Vzz_1e21_V_per_m2": 13.4, "asymmetry": 0.89, "isotope": "17O", "quadrupole_coupling_size_MHz": 8.31, "highest_NQR_line_MHz": 2.24}, "O2": {"Vzz_1e21_V_per_m2": 13.1, "asymmetry": 0.1, "isotope": "17O", "quadrupole_coupling_size_MHz": 8.09, "highest_NQR_line_MHz": 2.42}}}, "structure": {"cell": {"a": 6.295, "b": 6.989, "c": 6.682, "beta": 116.52}, "sites": [["Cu", "4e", 0.25, 0.25, 0], ["S", "4i", 0.1776, 0, 0.3293], ["O", "4i", 0.2676, 0, 0.1384], ["O", "8j", 0.0236, 0.1781, 0.2715]], "relaxed_in": "r²SCAN+rVV10", "starting_structure": "a calculated one from the Alexandria database"}, "ground_state": {"method": "r²SCAN+rVV10", "program": "dft", "energy_above_hull_meV_per_atom": 148, "magnetic_order": "antiferromagnetic"}, "notes_on_the_results": {"notes": ["By Löwdin's projections, Cu's d orbitals hold 9.34 electrons, and dxy + dx²−y² − (dxz + dyz)/2 − dz² is −0.53, with z along the axis of Vzz. These counts move charge from anions to cations, so they compare only between sites with like neighbours, and to about 0.03 electron. A positive imbalance makes Vzz more positive, but uneven p orbitals, which aren't counted, often outweigh it.", "Where the asymmetry is near 1, Vzz's sign and axis say little.", "The remaining notes are on the crystal's structure and ground state.", "Another structure of this formula, one built by analogy in space group Pnma, lies 21 meV per atom below the crystal."]}, "run_times": {"this_property": ["r²SCAN+rVV10 single point with electric field gradients (20 atoms, 144 k-points, spin-polarised): 24 s on 16 vCPUs (AMD EPYC).", "r²SCAN+rVV10 single point (20 atoms, 144 k-points, spin-polarised): 30 s on 16 vCPUs (AMD EPYC).", "Together these used 14 vCPU-minutes."]}}